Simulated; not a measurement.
{"formula": "Ba2CuO2Cl", "space_group": "R-3m", "property": "Raman spectrum", "method": {"name": "harmonic modes at Γ, from force constants, Born charges and Raman tensors by perturbation theory in r²SCAN, with Placzek's formula for a powder's areas at 532 nm and 300 K, off resonance", "program": "The DFT code, with our own scripts for the modes, their symmetries and their areas", "known_error": "In our tests on 40 insulators, half of 110 measured Raman lines were met within 1.4%, and nine in ten within 7%; the line of largest area was the one that is measured strongest in 8 of 10 crystals (whose spectra we took from memory), and no efficiency was set against a measured one."}, "notes": ["Strongest means of largest area. Widths aren't calculated, and a narrow line may stand taller.", "Only a few kinds of bond are examined in naming a mode's motion, so it may also stretch others.", "The remaining notes are on the crystal's structure and ground state.", "r²SCAN puts Cu's and Ag's filled d levels too high, so such a compound's gap is typically 0.8 to 1.5 eV too narrow, and can close."], "caution": "Some of these results are doubtful; see the notes after them.", "values": {"lines_allowed_by_symmetry": 4, "strongest_line_cm-1": 255, "strongest_line_percent_of_area": 87, "strongest_line_efficiency_1e-9_per_cm_per_sr": 240, "total_efficiency_1e-9_per_cm_per_sr": 270, "lines": [{"frequency_cm-1": 46, "symmetry": "Eg", "area_percent_of_strongest": null, "kinetic_energy_and_motion": "Ba 90%"}, {"frequency_cm-1": 113, "symmetry": "A1g", "area_percent_of_strongest": 13, "kinetic_energy_and_motion": "Ba 100%"}, {"frequency_cm-1": 255, "symmetry": "Eg", "area_percent_of_strongest": 100, "kinetic_energy_and_motion": "O 90%; turns CuO₂ groups"}, {"frequency_cm-1": 611, "symmetry": "A1g", "area_percent_of_strongest": 2, "kinetic_energy_and_motion": "O 100%; stretches Cu–O symmetrically"}], "optical_modes_by_where_symmetry_allows_them": {"Raman": "2A1g + 2Eg", "infrared": "3A2u + 3Eu"}, "mean_electronic_permittivity": 3.5}, "structure": {"cell": {"a": 4.282, "c": 28.382}, "sites": [["Ba", "6c", 0, 0, 0.2456], ["Cu", "3a", 0, 0, 0], ["O", "6c", 0, 0, 0.063], ["Cl", "3b", 0, 0, 0.5]], "relaxed_in": "r²SCAN", "starting_structure": "a measured one from the Crystallography Open Database"}, "ground_state": {"method": "r²SCAN", "program": "dft", "energy_above_hull_meV_per_atom": 0, "magnetic_order": "none"}, "notes_on_the_results": {"notes": ["Its lines under 50 cm⁻¹ aren't counted among the strongest, in the shares or in the efficiencies. They lie close to the laser's own line, and their areas go nearly as the inverse square of an unsure frequency. As calculated, and in percent of the strongest line above 50 cm⁻¹, the area is 3 at 46 cm⁻¹.", "With a least direct gap of only 2.59 eV in r²SCAN, the Raman strengths are rough, and in our test a gap of 1.2 eV gave ZnO the wrong strongest line. They grow fast as a gap narrows, so any error in the gap shows in them, and a laser of 2.33 eV that is near the real gap, or above it, gives other strengths, by resonance.", "A separate calculation of its harmonic spectrum, by frozen waves, found no imaginary mode at its own wavevectors."]}, "run_times": {"this_property": ["r²SCAN DFPT Γ-point phonons, permittivity and Born charges with their ground state (6 atoms, 100 k-points, further k-points of its own for the field's response): 15 s on 16 vCPUs (AMD EPYC).", "r²SCAN DFPT Raman tensors and χ⁽²⁾ with their ground state (6 atoms, 81 k-points, 200-point k-mesh for the density and further k-points of its own for the field's response): 42 s on 16 vCPUs (Intel Xeon).", "Together these used 15 vCPU-minutes."]}}